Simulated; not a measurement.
{"material": "amorphous Y₀.₇B₀.₃O₁.₀₉N₀.₂₇ on 4H-SiC", "family": "amorphous insulators on GaN and silicon carbide", "design": {"channel": "4H-SiC", "host": "Y", "guest": "B", "share": 0.3, "nitrogen": 0.2}, "what": "one cell of amorphous Y₀.₇B₀.₃O₁.₀₉N₀.₂₇", "formula": "Y33B14N13O51", "method": "Quenched from the melt with the learned potential PET-MAD, which also gave the vibrations, and relaxed with its cell in r²SCAN (our DFT code). The gap with vibrations is from one snapshot, so its difference from the gap at rest is noisy. A gap is at Γ. It passes over one filled level for every 20 anions, and up to as many empty ones that are spread over fewer than ten atoms. The optical permittivity is from r²SCAN in VASP.", "check_against_measurements": {"summary": "Barriers for holes were compared with 18 photoemission values from three groups, mostly of simple oxides on GaN. A change of insulator within one group's values was 0.63 eV off, against 1.03 eV for predicting no change, but among the metal oxides alone it was hardly better than predicting no change. Barriers for electrons failed the same check (1.6 eV off, no better than no change), and oxynitrides, the interface's own dipole and the other properties are unchecked.", "properties": {"barrier for holes": {"bar": "missed, with an error in a change of 0.63 eV, where 0.5 was allowed and predicting no change gives 1.03", "least_change_taken_as_resolved": "0.65 eV"}}, "failed": {"barrier for electrons": "an error in a change of 1.63 eV, against a bar of 0.50 and 1.60 for predicting no change"}}, "known_limit": "Against 12 measured cases on GaN and SiC, ten of this method's conduction edges were within about 0.8 eV, as often high as low. MgO's was about 3 eV too low, and that of an oxide of Al and Ti 1.5 eV too high. So a change in the barrier for electrons between insulators was no better than predicting none.", "caveats": ["By our own rule, a cell is partly crystallised if its cations' strongest Bragg peak is over half a perfect crystal's. Glassy ones have 0.15 to 0.4 of it, and some lie between.", "The hybrid's gaps of these glasses can miss those of real films by about 2 eV either way. Silica's is 9.9 eV against a measured 8.9 (Afanas'ev and Stesmans, 2000), and MgO's barriers on GaN are 2.3 eV for holes and 0.1 for electrons, against a measured 1.2 and 2.8 (Supardan and colleagues, 2019)."], "quench_ps": 14.1, "partly_crystallised": false, "density_g_cm3": 4.325, "optical_permittivity_zz": 3.753, "gap_ev": {"r2scan": 3.251, "hse06": 4.13, "dielectric_dependent_pbe0": 4.996, "dielectric_dependent_pbe0_with_vibrations": 4.88}, "cations": {"B": {"anions_around": 2.857, "median_bond_angstrom": 1.408}, "Y": {"anions_around": 6.182, "median_bond_angstrom": 2.313}}, "largest_force_left_ev_angstrom": 0.058, "structure_from_learned_potential": {"lattice_angstrom": [[11.621, 0.0, 0.0], [0.0, 11.621, 0.0], [0.0, 0.0, 11.621]], "sites_fractional": [["O", 0.6468, 0.4967, 0.3463], ["O", 0.4211, 0.5537, 0.2941], ["O", 0.6591, 0.281, 0.8671], ["Y", 0.9644, 0.4397, 0.9758], ["O", 0.7108, 0.7637, 0.98], ["Y", 0.3625, 0.7663, 0.8702], ["Y", 0.5684, 0.2661, 0.7064], ["O", 0.2864, 0.4651, 0.5523], ["Y", 0.5989, 0.4031, 0.9999], ["Y", 0.6397, 0.0238, 0.4664], ["Y", 0.5994, 0.7687, 0.6234], ["O", 0.6941, 0.3403, 0.578], ["N", 0.4651, 0.2479, 0.026], ["N", 0.3414, 0.0489, 0.1192], ["O", 0.7697, 0.5017, 0.0251], ["Y", 0.723, 0.5269, 0.5144], ["B", 0.6436, 0.832, 0.905], ["Y", 0.4219, 0.9907, 0.6774], ["O", 0.1024, 0.1364, 0.3745], ["Y", 0.1143, 0.9304, 0.8644], ["O", 0.8963, 0.4914, 0.1779], ["B", 0.1026, 0.0214, 0.3319], ["B", 0.209, 0.701, 0.3508], ["Y", 0.3318, 0.6555, 0.5819], ["O", 0.4711, 0.0841, 0.3719], ["N", 0.0224, 0.9359, 0.3751], ["O", 0.7459, 0.9945, 0.2977], ["O", 0.0922, 0.3792, 0.357], ["Y", 0.828, 0.8289, 0.3745], ["O", 0.5283, 0.858, 0.4451], ["N", 0.1876, 0.9879, 0.2463], ["O", 0.2958, 0.9641, 0.8267], ["B", 0.2172, 0.0294, 0.1308], ["O", 0.47, 0.1309, 0.8058], ["N", 0.9225, 0.5356, 0.5075], ["O", 0.7046, 0.76, 0.2262], ["Y", 0.362, 0.9209, 0.3716], ["N", 0.127, 0.4672, 0.8762], ["B", 0.4388, 0.9815, 0.0983], ["N", 0.1393, 0.0564, 0.0376], ["O", 0.1492, 0.2929, 0.6777], ["B", 0.6389, 0.4003, 0.2774], ["N", 0.2392, 0.7621, 0.4433], ["O", 0.5056, 0.1444, 0.5618], ["O", 0.7736, 0.7777, 0.7267], ["Y", 0.9399, 0.1088, 0.018], ["Y", 0.9287, 0.0902, 0.471], ["B", 0.3836, 0.3383, 0.0], ["B", 0.5715, 0.5146, 0.7593], ["O", 0.6182, 0.9611, 0.6516], ["O", 0.1711, 0.776, 0.9441], ["O", 0.4127, 0.7974, 0.6761], ["Y", 0.1293, 0.9048, 0.5564], ["O", 0.3781, 0.6814, 0.0608], ["Y", 0.0088, 0.5422, 0.3312], ["Y", 0.767, 0.6359, 0.8389], ["O", 0.4317, 0.8728, 0.0415], ["O", 0.0871, 0.8128, 0.7139], ["Y", 0.2699, 0.4252, 0.7504], ["Y", 0.9935, 0.2011, 0.7401], ["O", 0.4873, 0.4372, 0.7237], ["O", 0.0414, 0.0615, 0.6174], ["Y", 0.1172, 0.2639, 0.2165], ["O", 0.9407, 0.2069, 0.184], ["Y", 0.0905, 0.6544, 0.8272], ["B", 0.7658, 0.2485, 0.5436], ["O", 0.9079, 0.8771, 0.1043], ["O", 0.5009, 0.6092, 0.5135], ["N", 0.3661, 0.2542, 0.4391], ["O", 0.5459, 0.0252, 0.1183], ["O", 0.1263, 0.3992, 0.0716], ["Y", 0.8, 0.9543, 0.7208], ["O", 0.5593, 0.7836, 0.8418], ["B", 0.4415, 0.1647, 0.4611], ["Y", 0.3176, 0.129, 0.9355], ["O", 0.593, 0.5388, 0.871], ["O", 0.8158, 0.9497, 0.529], ["Y", 0.0667, 0.8353, 0.1989], ["O", 0.4249, 0.7977, 0.2305], ["O", 0.9446, 0.0314, 0.8394], ["O", 0.2946, 0.3344, 0.2112], ["Y", 0.4449, 0.4364, 0.4305], ["Y", 0.3028, 0.5248, 0.1614], ["O", 0.4153, 0.451, 0.0244], ["N", 0.2767, 0.3202, 0.9344], ["Y", 0.5571, 0.6932, 0.3381], ["N", 0.7088, 0.3786, 0.1781], ["Y", 0.8417, 0.6893, 0.1079], ["O", 0.9375, 0.7105, 0.2725], ["O", 0.9496, 0.2659, 0.9138], ["O", 0.6737, 0.9476, 0.904], ["O", 0.2948, 0.9866, 0.537], ["O", 0.2762, 0.6205, 0.7624], ["Y", 0.7148, 0.9244, 0.122], ["B", 0.7918, 0.4558, 0.1347], ["Y", 0.6039, 0.1243, 0.9513], ["B", 0.1792, 0.396, 0.9602], ["O", 0.8386, 0.2014, 0.631], ["B", 0.9343, 0.5431, 0.6186], ["O", 0.9345, 0.6354, 0.945], ["Y", 0.7671, 0.1906, 0.2413], ["O", 0.9292, 0.5509, 0.7288], ["O", 0.5596, 0.3188, 0.3041], ["O", 0.6499, 0.5689, 0.6861], ["Y", 0.4238, 0.2088, 0.2242], ["B", 0.4096, 0.7775, 0.1159], ["O", 0.7561, 0.107, 0.0683], ["N", 0.1666, 0.6473, 0.2589], ["Y", 0.1923, 0.2954, 0.4956], ["N", 0.7645, 0.1961, 0.4346], ["O", 0.7146, 0.7083, 0.4699]]}, "structure_after_r2scan": {"lattice_angstrom": [[11.754, -0.129, 0.157], [-0.129, 11.623, -0.142], [0.157, -0.142, 11.48]], "sites_fractional": [["O", 0.6424, 0.498, 0.3504], ["O", 0.4193, 0.5498, 0.3029], ["O", 0.6634, 0.2677, 0.8625], ["Y", 0.9678, 0.4375, 0.9806], ["O", 0.708, 0.7546, 0.9764], ["Y", 0.3581, 0.7714, 0.8724], ["Y", 0.5719, 0.2615, 0.7028], ["O", 0.2848, 0.4688, 0.5541], ["Y", 0.6053, 0.3944, 0.9992], ["Y", 0.6391, 0.0224, 0.4696], ["Y", 0.5938, 0.7684, 0.629], ["O", 0.7049, 0.3496, 0.5832], ["N", 0.4649, 0.246, 0.0243], ["N", 0.3396, 0.0493, 0.1108], ["O", 0.7722, 0.4966, 0.024], ["Y", 0.7314, 0.5351, 0.5098], ["B", 0.6416, 0.8216, 0.9041], ["Y", 0.4169, 0.9909, 0.6752], ["O", 0.1043, 0.1359, 0.371], ["Y", 0.1104, 0.9316, 0.8684], ["O", 0.8952, 0.4892, 0.1765], ["B", 0.1038, 0.0183, 0.3293], ["B", 0.2071, 0.7043, 0.3474], ["Y", 0.3244, 0.6611, 0.5829], ["O", 0.4694, 0.0838, 0.37], ["N", 0.0206, 0.9348, 0.3723], ["O", 0.7428, 0.9932, 0.2976], ["O", 0.0925, 0.3833, 0.3549], ["Y", 0.8291, 0.8313, 0.3695], ["O", 0.52, 0.8606, 0.4512], ["N", 0.1896, 0.9832, 0.2432], ["O", 0.2915, 0.9653, 0.8302], ["B", 0.217, 0.0308, 0.1288], ["O", 0.4676, 0.1293, 0.805], ["N", 0.9258, 0.5558, 0.4974], ["O", 0.7034, 0.7593, 0.2263], ["Y", 0.3598, 0.9196, 0.3717], ["N", 0.1292, 0.4654, 0.8786], ["B", 0.4342, 0.9798, 0.0955], ["N", 0.1358, 0.0647, 0.0428], ["O", 0.1604, 0.2855, 0.6778], ["B", 0.6363, 0.3996, 0.2796], ["N", 0.2369, 0.7634, 0.4434], ["O", 0.5031, 0.1419, 0.5622], ["O", 0.7732, 0.7743, 0.7261], ["Y", 0.9352, 0.1068, 0.0222], ["Y", 0.9291, 0.0939, 0.4674], ["B", 0.3894, 0.3408, 0.0059], ["B", 0.5768, 0.5091, 0.7507], ["O", 0.6195, 0.9642, 0.6584], ["O", 0.1581, 0.7818, 0.9574], ["O", 0.4088, 0.8013, 0.6815], ["Y", 0.1229, 0.9033, 0.5545], ["O", 0.3696, 0.6773, 0.0599], ["Y", 0.0135, 0.5444, 0.32], ["Y", 0.7719, 0.6294, 0.8333], ["O", 0.4244, 0.8685, 0.0424], ["O", 0.0932, 0.8087, 0.7163], ["Y", 0.2736, 0.4255, 0.7516], ["Y", 0.0004, 0.203, 0.7398], ["O", 0.4921, 0.4329, 0.7121], ["O", 0.029, 0.0542, 0.6192], ["Y", 0.1137, 0.2611, 0.2129], ["O", 0.9337, 0.2064, 0.1926], ["Y", 0.0919, 0.6531, 0.8314], ["B", 0.779, 0.2627, 0.5427], ["O", 0.9031, 0.8785, 0.1012], ["O", 0.4937, 0.6188, 0.5192], ["N", 0.3692, 0.255, 0.4463], ["O", 0.5411, 0.021, 0.118], ["O", 0.128, 0.4071, 0.0784], ["Y", 0.8029, 0.9496, 0.7211], ["O", 0.5559, 0.7733, 0.8428], ["B", 0.4409, 0.1641, 0.4621], ["Y", 0.316, 0.136, 0.934], ["O", 0.6066, 0.5204, 0.8634], ["O", 0.8133, 0.9532, 0.5278], ["Y", 0.0679, 0.8332, 0.1842], ["O", 0.4276, 0.7928, 0.2309], ["O", 0.9437, 0.0287, 0.8416], ["O", 0.2915, 0.326, 0.2122], ["Y", 0.4496, 0.4388, 0.4425], ["Y", 0.3052, 0.5205, 0.1685], ["O", 0.4295, 0.4502, 0.0372], ["N", 0.283, 0.3305, 0.9398], ["Y", 0.5539, 0.6946, 0.3422], ["N", 0.7085, 0.3773, 0.1804], ["Y", 0.8377, 0.688, 0.1059], ["O", 0.9383, 0.7107, 0.2629], ["O", 0.953, 0.2633, 0.919], ["O", 0.6714, 0.938, 0.907], ["O", 0.2885, 0.9863, 0.5388], ["O", 0.2766, 0.6219, 0.7678], ["Y", 0.7107, 0.922, 0.1199], ["B", 0.7917, 0.4535, 0.1344], ["Y", 0.6006, 0.1158, 0.9489], ["B", 0.1829, 0.4011, 0.9647], ["O", 0.874, 0.2401, 0.6119], ["B", 0.9413, 0.5558, 0.6093], ["O", 0.9337, 0.6315, 0.9425], ["Y", 0.7595, 0.19, 0.2464], ["O", 0.9379, 0.557, 0.7212], ["O", 0.558, 0.3169, 0.3083], ["O", 0.6483, 0.5745, 0.6786], ["Y", 0.4215, 0.2078, 0.2256], ["B", 0.4059, 0.7726, 0.1162], ["O", 0.7509, 0.1057, 0.0692], ["N", 0.1682, 0.6521, 0.2514], ["Y", 0.1948, 0.3, 0.491], ["N", 0.7597, 0.1918, 0.443], ["O", 0.7097, 0.7141, 0.4689]]}, "run_times": ["r²SCAN and HSE06 on the channel's crystal in our DFT code (8 atoms): 8 s on 16 vCPUs (Intel Xeon).", "melt, quench and vibrations of the glass with PET-MAD, 6 runs (111 atoms): 1,964 to 2,758 s each on 4 vCPUs (AMD EPYC).", "r²SCAN relaxation of the glass in our DFT code, 6 runs (111 atoms): 169 to 713 s each on 16 vCPUs (Intel Xeon).", "levels of the glass in our DFT code, once with HSE06 and twice with dielectric-dependent PBE0, 6 runs (111 atoms): 288 to 372 s each on 16 vCPUs (Intel Xeon).", "melt and quench of the insulator on the channel with PET-MAD, 10 runs (283 atoms): 841 to 4,399 s each on 16 vCPUs (AMD EPYC, Intel Xeon).", "r²SCAN relaxation of the stack in our DFT code, 10 runs (379 atoms): 277 to 618 s each on 16 vCPUs (Intel Xeon)."]}